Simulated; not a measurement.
{"material": "amorphous SiO₂/largely crystalline HfO₂ with an oxide layer of Sr", "family": "dipole layers between amorphous silica and largely crystalline hafnia", "design": {"dopant": "Sr", "codopant": null, "share": 50}, "added_cations_1e14_per_cm2": {"Sr": 7.26}, "method": "Learned potentials made this structure. NEP89 quenched the two films, and PET-MAD relaxed them, and then, with every mass set to 25 u, melted the middle of the stack at 5000 K, held it at 3200 K for 4.5 ps, cooled it to 1400 K in 9 ps and then to 100 K, and relaxed it. r²SCAN at 500 eV (PAW, Γ point, dipole correction) then relaxed it for up to 12 steps, towards 0.12 eV/Å. Atoms tagged 0 stayed where the potentials put them, and those tagged 2 moved as one body. The undoped stacks' and crystalline oxides' values were calculated beforehand in the DFT code, with the same PAW files. A threshold shift is the vacuum step of a blank, which is the same stack with a layer of HfO₂, less this stack's.", "check_against_measurements": "This method missed its check: for six elements, differences between mean shifts were 0.32 V off, where 0.25 was allowed and predicting no change gives 0.44. That supports a large change's direction, and not its size. The other quantities are unchecked. Measured with Sr alone, in other stacks: the most negative of five caps of unknown dose (Kirsch et al., Applied Physics Letters, 2008), whose shifts were 0.25 to 0.6 V in size (Sivasubramani et al., VLSI Symposium 2007).", "limits": "There is no silicon channel, gate metal or fixed charge, and the layer was put at the interface by hand. The potentials have no explicit long-range electrostatics. PET-MAD's energies favour large dipoles more than r²SCAN's do, so it probably exaggerates differences between layers. The slab's free faces can set its gap. The melt's height is fixed by an assumed volume for each oxide, which the added thickness mostly repeats.", "note": "This is one small glass. Its step scatters from glass to glass by 0.6 to 1.2 V, depending on the layer, so only the mean of many is a prediction. A state's shares are as the DFT code divides it among the atoms, and another division would give other shares.", "zero_of_the_shifts": "The blank only adds HfO₂ to HfO₂, which should shift nothing, yet its vacuum step lies 0.26 ± 0.05 V from that of the stack with no layer, for an unknown cause. So the zero of these shifts is unsure by about that much, and those from the blank were mostly more negative than the measured ones.", "threshold_shift_of_all_cells_V": {"mean": -1.185, "standard_error": 0.085, "cells": 127, "mean_from_the_stack_with_no_layer": -0.909}, "r2SCAN": {"vacuum_step_hafnia_less_silica_eV": -0.029, "slab_gap_eV": 3.756, "highest_filled_state_shares": {"O": 0.95, "Si": 0.0, "Hf": 0.04, "Sr": 0.0}, "lowest_empty_state_shares": {"O": 0.62, "Si": 0.11, "Hf": 0.06, "Sr": 0.21}, "threshold_shift_V": -1.866, "largest_force_left_eV_per_angstrom": 0.165, "dopants": {"Sr": {"effective_coordination_number": 5.12, "oxygen_bond_angstrom": 2.499, "share_of_its_oxygens_on_Si": 0.63, "share_of_its_oxygens_on_Hf": 0.53}}, "Si_O_Si_bridges": 40, "oxygens_on_one_Si": 15, "O_O_bonds": 0}, "structure_from_the_learned_potentials": {"cell_angstrom": [10.5, 10.5, 29.0], "elements": "O O O O Si Si O Si Si Si Si O O Si O O O O Si O O O Si O O O Si Si O Si Si Si Si O O O O Si O O O Si O Si O O O O Si O O O O O O Si Si O Si O O O O O Si O O O O Si O O Hf O O O O O O O O O O O O O O Hf O Hf O Hf O O Hf O O O O O Hf Hf O Hf O O O O O Hf O Hf Hf Hf O Hf O Hf O Hf O O O O O O Hf Hf Hf O Hf O O O Hf Hf Hf O O O O Hf Hf O Sr Sr Sr O O Sr Sr O O Sr O Sr O O Sr O", "tags": "1110011010111111010010010010010001010111011110111000001101001110101001011121111211222112221122121211212122222221122212121212111222121121211211121111111111111111", "positions_angstrom": [[2.032, 2.167, 12.664], [2.027, 3.86, 14.816], [0.583, 1.661, 14.876], [1.158, 9.436, 7.247], [10.282, 9.322, 8.053], [7.943, 9.003, 14.761], [4.305, 9.614, 10.451], [3.871, 9.848, 6.561], [1.97, 2.308, 14.32], [7.702, 5.45, 6.513], [3.606, 0.257, 9.508], [4.194, 4.7, 12.264], [1.628, 2.98, 10.044], [7.564, 1.503, 14.109], [3.843, 9.442, 13.153], [10.414, 3.156, 11.729], [6.388, 6.367, 6.314], [0.14, 0.679, 11.505], [8.786, 3.986, 8.906], [4.925, 8.612, 6.391], [10.221, 4.732, 9.321], [4.45, 1.598, 8.883], [5.206, 7.167, 7.074], [8.257, 2.07, 12.768], [5.641, 7.363, 8.639], [8.546, 9.056, 5.473], [3.102, 5.84, 12.093], [4.771, 2.083, 7.37], [7.656, 3.997, 5.778], [1.267, 4.525, 9.848], [1.164, 9.407, 5.635], [3.706, 4.853, 7.97], [9.131, 0.048, 5.876], [4.922, 4.897, 9.112], [3.899, 6.18, 7.034], [8.36, 4.65, 12.652], [9.299, 10.493, 7.506], [8.806, 3.323, 11.869], [6.21, 0.74, 11.537], [6.913, 6.079, 10.695], [9.624, 7.906, 7.593], [10.079, 9.694, 11.157], [1.737, 5.49, 11.136], [7.029, 9.99, 11.952], [6.104, 8.613, 12.042], [0.422, 7.996, 5.227], [2.45, 0.814, 10.502], [8.446, 9.639, 11.264], [5.947, 6.062, 9.522], [3.931, 3.467, 7.138], [6.352, 2.299, 7.237], [4.395, 0.877, 6.326], [0.125, 0.099, 5.17], [2.744, 9.601, 5.377], [6.067, 1.918, 14.408], [1.172, 1.944, 11.251], [9.46, 7.758, 5.957], [0.11, 5.614, 14.623], [7.792, 2.586, 6.584], [8.871, 6.288, 5.737], [7.979, 7.541, 14.124], [8.198, 3.394, 10.296], [3.91, 7.213, 11.604], [8.246, 1.367, 5.594], [4.45, 8.789, 11.833], [8.867, 2.793, 7.795], [0.23, 8.648, 12.17], [2.251, 5.004, 8.668], [7.91, 5.144, 8.118], [1.719, 5.473, 14.839], [3.472, 9.816, 8.149], [10.48, 9.343, 9.626], [1.979, 2.59, 18.634], [3.238, 6.039, 20.113], [1.516, 9.505, 23.827], [5.655, 2.438, 19.723], [3.313, 7.787, 18.159], [5.787, 6.009, 20.113], [6.052, 7.662, 18.161], [6.758, 6.007, 23.83], [3.223, 9.478, 20.135], [0.81, 7.662, 18.232], [1.83, 7.755, 22.011], [9.573, 9.51, 23.778], [9.57, 6.014, 23.785], [8.48, 1.681, 15.443], [0.771, 4.26, 18.061], [5.611, 0.757, 23.399], [4.36, 4.264, 21.817], [8.202, 6.01, 22.308], [8.604, 7.689, 18.139], [4.642, 7.744, 19.724], [4.36, 0.757, 21.812], [7.086, 4.259, 22.014], [7.177, 6.012, 18.618], [7.085, 0.758, 22.014], [8.658, 4.593, 17.971], [4.316, 6.017, 23.776], [8.501, 6.011, 20.194], [8.726, 0.277, 17.885], [5.614, 4.259, 23.402], [2.045, 9.374, 18.368], [7.084, 7.759, 22.017], [4.715, 4.226, 19.677], [1.833, 0.757, 22.01], [9.612, 0.759, 21.824], [9.572, 2.508, 23.779], [6.759, 9.509, 23.83], [1.831, 4.261, 22.005], [2.948, 9.506, 22.294], [4.317, 9.51, 23.767], [9.75, 0.874, 19.674], [10.097, 0.47, 16.302], [0.368, 0.757, 23.405], [9.612, 4.261, 21.825], [5.61, 7.758, 23.403], [0.55, 2.538, 20.059], [0.368, 4.258, 23.406], [9.494, 9.447, 15.033], [0.366, 7.756, 23.409], [5.774, 9.485, 19.932], [1.514, 6.004, 23.828], [5.959, 4.55, 18.051], [1.515, 2.511, 23.822], [5.809, 0.414, 17.892], [0.329, 1.611, 17.764], [4.612, 0.72, 19.639], [2.951, 6.009, 22.297], [8.2, 9.509, 22.306], [4.318, 2.51, 23.766], [9.848, 4.281, 19.666], [6.759, 2.508, 23.826], [3.22, 2.462, 20.21], [1.176, 9.705, 16.471], [8.202, 2.508, 22.305], [9.89, 7.782, 19.723], [2.95, 2.51, 22.292], [8.462, 9.518, 20.119], [8.515, 2.5, 20.025], [9.613, 7.756, 21.824], [3.244, 4.188, 18.263], [2.041, 5.96, 18.438], [7.149, 9.396, 18.356], [4.36, 7.757, 21.814], [1.596, 9.859, 13.742], [10.01, 6.377, 12.407], [6.392, 6.055, 12.953], [2.016, 6.139, 16.256], [0.494, 9.697, 19.633], [10.165, 7.431, 16.223], [4.577, 2.173, 12.405], [7.037, 9.261, 16.055], [3.029, 0.772, 18.186], [7.132, 2.486, 17.854], [7.456, 10.263, 13.657], [9.947, 3.739, 16.036], [3.204, 1.417, 14.734], [2.403, 6.225, 13.544], [4.883, 0.067, 15.659], [0.513, 5.964, 19.92]]}, "structure_after_r2SCAN": {"cell_angstrom": [10.5, 10.5, 29.0], "elements": "O O O O Si Si O Si Si Si Si O O Si O O O O Si O O O Si O O O Si Si O Si Si Si Si O O O O Si O O O Si O Si O O O O Si O O O O O O Si Si O Si O O O O O Si O O O O Si O O Hf O O O O O O O O O O O O O O Hf O Hf O Hf O O Hf O O O O O Hf Hf O Hf O O O O O Hf O Hf Hf Hf O Hf O Hf O Hf O O O O O O Hf Hf Hf O Hf O O O Hf Hf Hf O O O O Hf Hf O Sr Sr Sr O O Sr Sr O O Sr O Sr O O Sr O", "tags": "1110011010111111010010010010010001010111011110111000001101001110101001011121111211222112221122121211212122222221122212121212111222121121211211121111111111111111", "positions_angstrom": [[2.168, 2.306, 12.354], [2.229, 3.836, 14.506], [0.741, 1.673, 14.55], [1.158, 9.436, 7.247], [10.282, 9.322, 8.053], [8.017, 8.888, 14.449], [4.262, 9.576, 10.412], [3.871, 9.848, 6.561], [2.132, 2.294, 13.994], [7.702, 5.45, 6.513], [3.619, 0.243, 9.466], [4.392, 4.506, 11.992], [1.47, 2.841, 9.768], [7.624, 1.356, 13.858], [3.937, 8.897, 13.006], [10.444, 3.072, 11.622], [6.388, 6.367, 6.314], [0.225, 0.606, 11.498], [8.786, 3.986, 8.906], [4.925, 8.612, 6.391], [10.2, 4.767, 9.353], [4.45, 1.598, 8.883], [5.206, 7.167, 7.074], [8.27, 1.872, 12.48], [5.641, 7.363, 8.639], [8.546, 9.056, 5.473], [3.288, 5.616, 11.812], [4.771, 2.083, 7.37], [7.656, 3.997, 5.778], [1.25, 4.426, 9.764], [1.164, 9.407, 5.635], [3.706, 4.853, 7.97], [9.131, 0.048, 5.876], [4.817, 4.962, 9.172], [3.899, 6.18, 7.034], [8.444, 4.435, 12.782], [9.299, 10.493, 7.506], [8.849, 3.217, 11.805], [6.282, 0.622, 11.208], [6.798, 6.028, 10.762], [9.624, 7.906, 7.593], [10.176, 9.634, 11.099], [1.835, 5.287, 11.08], [7.114, 9.907, 11.681], [6.225, 8.521, 11.752], [0.422, 7.996, 5.227], [2.448, 0.77, 10.429], [8.551, 9.534, 11.061], [5.562, 6.256, 9.843], [3.931, 3.467, 7.138], [6.352, 2.299, 7.237], [4.395, 0.877, 6.326], [0.125, 0.099, 5.17], [2.744, 9.601, 5.377], [6.142, 1.79, 14.181], [1.195, 1.894, 11.096], [9.46, 7.758, 5.957], [0.39, 5.663, 14.046], [7.792, 2.586, 6.584], [8.871, 6.288, 5.737], [8.067, 7.428, 13.798], [8.192, 3.421, 10.294], [4.245, 6.928, 11.043], [8.246, 1.367, 5.594], [4.598, 8.595, 11.615], [8.867, 2.793, 7.795], [0.3, 8.537, 12.065], [2.251, 5.004, 8.668], [7.91, 5.144, 8.118], [1.954, 5.458, 14.425], [3.472, 9.816, 8.149], [10.63, 9.34, 9.586], [2.19, 2.487, 18.152], [3.459, 5.946, 19.615], [1.742, 9.4, 23.34], [5.868, 2.37, 19.26], [3.516, 7.731, 17.668], [6.007, 5.898, 19.635], [6.246, 7.562, 17.707], [6.984, 5.902, 23.342], [3.429, 9.394, 19.647], [1.017, 7.58, 17.791], [2.056, 7.65, 21.523], [9.799, 9.405, 23.29], [9.796, 5.91, 23.297], [8.624, 1.595, 15.104], [0.954, 4.116, 17.536], [5.836, 0.653, 22.911], [4.586, 4.16, 21.33], [8.428, 5.906, 21.82], [8.806, 7.592, 17.647], [4.842, 7.644, 19.242], [4.586, 0.653, 21.325], [7.312, 4.155, 21.527], [7.376, 5.916, 18.137], [7.311, 0.654, 21.526], [8.853, 4.512, 17.441], [4.542, 5.912, 23.288], [8.717, 5.901, 19.695], [8.917, 0.18, 17.45], [5.84, 4.154, 22.914], [2.233, 9.29, 17.927], [7.31, 7.654, 21.529], [4.921, 4.14, 19.185], [2.059, 0.653, 21.522], [9.838, 0.654, 21.336], [9.798, 2.404, 23.291], [6.985, 9.404, 23.342], [2.057, 4.156, 21.517], [3.174, 9.402, 21.806], [4.543, 9.405, 23.28], [9.987, 0.774, 19.223], [10.259, 0.398, 15.91], [0.594, 0.652, 22.917], [9.838, 4.156, 21.337], [5.836, 7.653, 22.915], [0.778, 2.466, 19.591], [0.594, 4.153, 22.918], [9.547, 9.373, 14.708], [0.592, 7.651, 22.921], [5.978, 9.38, 19.489], [1.74, 5.899, 23.341], [6.14, 4.476, 17.532], [1.741, 2.406, 23.334], [6.048, 0.349, 17.492], [0.608, 1.356, 17.408], [4.832, 0.639, 19.183], [3.177, 5.904, 21.809], [8.426, 9.404, 21.819], [4.544, 2.405, 23.279], [10.049, 4.166, 19.161], [6.985, 2.404, 23.338], [3.435, 2.348, 19.708], [1.349, 9.594, 15.976], [8.428, 2.404, 21.817], [10.085, 7.675, 19.25], [3.175, 2.405, 21.804], [8.678, 9.389, 19.647], [8.742, 2.406, 19.518], [9.839, 7.651, 21.336], [3.44, 4.093, 17.771], [2.226, 5.847, 17.977], [7.348, 9.292, 17.94], [4.586, 7.652, 21.327], [1.802, 9.744, 13.488], [9.722, 6.398, 12.009], [6.41, 5.754, 13.065], [2.175, 6.115, 15.849], [0.702, 9.582, 19.206], [10.404, 7.382, 15.775], [4.725, 2.096, 12.138], [7.084, 9.151, 15.703], [3.289, 0.66, 17.654], [7.339, 2.401, 17.404], [7.5, 10.15, 13.371], [10.028, 3.776, 15.413], [3.34, 1.314, 14.298], [2.873, 6.185, 13.27], [4.89, -0.068, 15.468], [0.724, 5.834, 19.422]]}, "run_times": ["melt and quench of 2 cells with the learned potential PET-MAD, 64 runs (160 atoms): 2,060 to 5,392 s each on 4 vCPUs (AMD EPYC, Intel Xeon).", "r²SCAN relaxation, 127 runs (160 atoms): 83 to 706 s each on 16 vCPUs (AMD EPYC, Intel Xeon).", "HSE06 single point, 4 runs (160 atoms): 406 to 810 s each on 16 vCPUs (AMD EPYC, Intel Xeon)."]}